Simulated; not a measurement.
{"formula": "CuBSe2", "space_group": "I-42d", "property": "second-order optical susceptibility", "method": {"name": "r²SCAN perturbation theory to third order, for the electrons at low frequency with the ions held", "program": "The DFT code, with our own scripts for the figures over directions", "known_error": "The error of these figures isn't known, since our tests against measurement counted no such run."}, "notes": ["The response has local fields but no excitons, and keeps r²SCAN's own gap, which is about 1.7 eV on its k-mesh, though a mesh can miss the band edges.", "The remaining notes are on the crystal's structure and ground state.", "r²SCAN puts Cu's and Ag's filled d levels too high, so such a compound's gap is typically 0.6 to 1.1 eV too narrow, and can close."], "caution": "Some of these results are doubtful; see the notes after them.", "structure": {"cell": {"a": 5.287, "c": 9.67}, "sites": [["Cu", "4a", 0, 0, 0], ["B", "4b", 0, 0, 0.5], ["Se", "8d", 0.2964, 0.25, 0.125]], "relaxed_in": "r²SCAN", "starting_structure": "a calculated one from the Materials Project"}, "values": {"powder_d_pm_per_V": null, "largest_d_with_pump_and_harmonic_polarised_alike_pm_per_V": null}, "ground_state": {"method": "r²SCAN", "program": "dft", "energy_above_hull_meV_per_atom": 42, "magnetic_order": "none"}, "notes_on_the_results": {"notes": ["This run failed a check, so its figures are only in these notes, as calculated, and aren't given as values. The program's own bound on the numerical error of its third-order response, in r²SCAN, stayed over a quarter of the largest entry on the meshes that were tried.", "d = χ⁽²⁾/2 in pm/V, with x, y and z along a, b and c: d₁₄ = +16.0, and symmetry gives the rest.", "Kurtz and Perry's root mean square over orientations, as for a powder, is 13.5 pm/V. With the pump and its harmonic polarised alike, d reaches 18.5 pm/V, at θ = 55° from z and φ = 45° from x.", "The electrons' refractive index at low frequency is 2.986 for light polarised across c and 2.957 along it. Miller's ratio, the powder's d over the cube of the mean susceptibility of 7.86, is 0.028 pm/V.", "The k-points, the basis and the real-space grids leave an error of up to about 42% of the largest entry of χ⁽²⁾. That is the program's own bound, whose part from the k-points was 2 to 25 times the true error in our tests. Where copper's 3d shell is filled, it lies too high in r²SCAN, which tends to make the gap far too narrow, so the electrons' response may be several times too large."]}, "run_times": {"this_property": ["r²SCAN DFPT Raman tensors and χ⁽²⁾ with their ground state, 2 runs (8 atoms, 6×6×6 k-mesh for the field's response in a reduced basis): 3.8 min (6×6×6 k-mesh) and 10 min (5×5×5 k-mesh) on 16 vCPUs (AMD EPYC)."]}}